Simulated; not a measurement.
{"formula": "CuV3(PO4)6", "space_group": "R3", "property": "electronic permittivity and Born charges", "method": {"name": "HSE06 perturbation theory, with the ions held, on the structure from r²SCAN, in its magnetic order", "program": "dft", "known_error": "In our tests of HSE06 on 15 magnetic insulators, beside four in which it gave no value or didn't finish, the electronic permittivity was typically 6% from the measured one, and no crystal's mean error was much over 10%, except in two compounds of Eu, whose values were 20 and 51% too high."}, "notes": ["The indices and the reflectance, at normal incidence, hold well below the gap and above the vibrations, and the polarisability is by Clausius and Mossotti's relation. A single permittivity is a mean over directions, and the single index and the reflectance follow from the mean electronic permittivity. The principal indices are listed lowest first, and the birefringence is their spread.", "Tensors have x along a and y in the plane of a and b, and a Born tensor is that of the atom at its site's listed position, with a row for each direction of the field. An element's sites are numbered in the structure's order.", "The structure's stability wasn't tested in HSE06.", "The remaining notes are on the crystal's structure and ground state.", "r²SCAN can choose the wrong magnetic order, or give one to a crystal that really has none."], "caution": "Some of these results are doubtful; see the notes after them.", "structure": {"cell": {"a": 8.246, "c": 21.459}, "sites": [["Cu", "3a", 0, 0, 0.0019], ["V", "3a", 0, 0, 0.2203], ["V", "3a", 0, 0, 0.4972], ["V", "3a", 0, 0, 0.7148], ["P", "9b", 0.0046, 0.2812, 0.1063], ["P", "9b", 0.0014, 0.7203, 0.6083], ["O", "9b", -0.0107, 0.8127, 0.5477], ["O", "9b", 0.0686, 0.2131, 0.7608], ["O", "9b", -0.0048, 0.8175, 0.2684], ["O", "9b", 0.0812, 0.2224, 0.0527], ["O", "9b", 0.1428, 0.4922, 0.116], ["O", "9b", 0.1924, 0.7333, 0.3296], ["O", "9b", 0.1556, 0.4758, 0.834], ["O", "9b", 0.1952, 0.7503, 0.6149]], "relaxed_in": "r²SCAN", "starting_structure": "a calculated one from the Materials Project"}, "values": {"electronic_permittivity": 4.8, "refractive_index": 2.19, "principal_refractive_indices": [2.154, 2.208, 2.208], "birefringence": 0.055, "reflectance_below_the_gap": 0.139, "electronic_polarisability_Å3_per_formula_unit": 56.2, "electronic_permittivity_tensor": [[4.88, 0, 0], [0, 4.88, 0], [0, 0, 4.64]], "born_charges_e": [{"site": "Cu", "mean": 3.53, "tensor": [[3.66, 0.04, 0], [-0.04, 3.66, 0], [0, 0, 3.28]]}, {"site": "V1", "mean": 7.77, "tensor": [[7.94, -0.75, 0], [0.75, 7.94, 0], [0, 0, 7.42]]}, {"site": "V2", "mean": 8.37, "tensor": [[8.37, -1.07, 0], [1.07, 8.37, 0], [0, 0, 8.39]]}, {"site": "V3", "mean": 7.63, "tensor": [[7.51, -1.07, 0], [1.07, 7.51, 0], [0, 0, 7.87]]}, {"site": "P1", "mean": 5.71, "tensor": [[5.85, 0.63, 1.22], [-1.47, 5.91, 0.07], [1.61, 1.24, 5.37]]}, {"site": "P2", "mean": 5.57, "tensor": [[5.05, 0.74, 0.33], [-1.48, 6.43, 0.2], [1.36, 1.82, 5.22]]}, {"site": "O1", "mean": -2.76, "tensor": [[-1.76, 0.88, -1.09], [1.23, -3.23, 2.19], [-1.21, 1.54, -3.29]]}, {"site": "O2", "mean": -2.81, "tensor": [[-1.61, 1.23, 0.63], [1.3, -4.67, -1.71], [1.02, -2.31, -2.13]]}, {"site": "O3", "mean": -2.77, "tensor": [[-2.8, 2.29, -1.18], [1.85, -3.57, 1.33], [-1.19, 1.81, -1.95]]}, {"site": "O4", "mean": -1.99, "tensor": [[-1.65, 0.2, 0.4], [1.1, -1.87, -1.37], [0.74, -0.78, -2.45]]}, {"site": "O5", "mean": -2.94, "tensor": [[-1.86, -1.36, -0.73], [-1.45, -4.73, -1.72], [-1.15, -2.25, -2.24]]}, {"site": "O6", "mean": -2.49, "tensor": [[-3.23, 0.05, -1.92], [0.48, -1.12, 0.41], [-2.0, 0.15, -3.13]]}, {"site": "O7", "mean": -2.58, "tensor": [[-1.78, -1.18, -1.23], [-0.96, -2.9, -2.14], [-0.69, -1.62, -3.07]]}, {"site": "O8", "mean": -2.03, "tensor": [[-3.56, -0.2, -0.5], [0.77, -1.2, 0.08], [-1.6, -0.31, -1.32]]}]}, "ground_state": {"method": "r²SCAN", "program": "dft", "energy_above_hull_meV_per_atom": 41, "magnetic_order": "antiferromagnetic"}, "notes_on_the_results": {"notes": ["Where the gap without exact exchange is narrow or closed, as it is here, HSE06's electronic permittivity can be far off.", "The remaining notes are on the crystal's structure and ground state.", "Without a U, the gap in r²SCAN of a compound with moments on an open d shell can be several times too narrow."]}, "run_times": {"this_property": ["HSE06 single point (68 atoms, 16 k-points, spin-polarised): 3.1 min on 16 vCPUs (AMD EPYC).", "HSE06 DFPT permittivity and Born charges with their ground state (68 atoms, 16 k-points, further k-points of its own for the field's response, spin-polarised): 1.7 h on 32 vCPUs (Intel Xeon).", "Together these used 56 vCPU-hours."]}}